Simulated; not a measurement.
{"formula": "K2InAs2", "space_group": "C2/m", "property": "Bader charges", "method": {"name": "r²SCAN+rVV10, with Bader's analysis of the density", "program": "our DFT code", "known_error": "In our tests on over 100 crystals, our DFT code's and VASP's mean charges of an element differed by 0.01 e in the median, and by about 0.3 e at most, in perchlorates, where our DFT code's match a calculation with all the electrons."}, "notes": ["Sites are numbered by element in the order of the structure's list, and are given only where an element's atoms differ by 0.05 e or more.", "A Bader charge is not an oxidation state: in a salt it's usually smaller, and in an alloy it also counts how the atoms share the space.", "Our own script averages the atoms' charges, and gives any maximum of the density on a bond between two like atoms of a non-metal or metalloid to those atoms.", "Electrons between the atoms, as in an electride, count as an atom's unless the density has a maximum there."], "caution": "The crystal's structure or ground state is in some doubt; see the notes after the results.", "values": {"mean_charges_e": {"K": 0.75, "In": 0.6, "As": -1.05}, "charges_of_unlike_sites_e": {"As1": -1.11, "As2": -0.99}, "mean_basin_volumes_Å3": {"K": 22.7, "In": 24.9, "As": 38.4}}, "structure": {"cell": {"a": 13.557, "b": 4.594, "c": 10.927, "beta": 119.76}, "sites": [["K", "4i", 0.0159, 0, 0.1686], ["K", "4i", 0.1673, 0, 0.5855], ["In", "4i", 0.303, 0, 0.1478], ["As", "4i", 0.3299, 0, 0.9181], ["As", "4i", 0.4933, 0, 0.612]], "relaxed_in": "r²SCAN+rVV10", "starting_structure": "a calculated one from the Alexandria database"}, "ground_state": {"method": "r²SCAN+rVV10", "program": "our DFT code", "energy_above_hull_meV_per_atom": 58, "magnetic_order": "none"}, "notes_on_the_results": {"notes": ["The remaining notes are on the crystal's structure and ground state.", "The ground state's bands, in r²SCAN+rVV10, touch or overlap only slightly, and that functional can close a real gap."]}, "run_times": {"this_property": ["Our DFT code, r²SCAN+rVV10 single point with Bader charges (10 atoms, 300 k-points): 26 s on 16 vCPUs (Intel Xeon)."]}}